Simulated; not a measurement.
{"formula": "TmBi2O4I", "space_group": "P4/mmm", "property": "Seebeck coefficient against doping and temperature", "of": {"carriers": "holes"}, "method": {"name": "Boltzmann equation at a constant relaxation time, on r²SCAN's bands with spin–orbit coupling", "program": "VASP 6.6.1 and BoltzTraP2 26.3.1", "known_error": "In our only tests with gaps over 1 eV in r²SCAN, on three oxides and TiCoSb, whose gaps reach 2.2 eV, it fell short of all 14 measured coefficients, typically by a third."}, "notes": ["The bands are VASP's, with its own PAW files, since our DFT code can't give spin–orbit coupling with the PAW files that we made to hold 4f in the core. So their gap without the coupling can differ from the ground state's.", "BoltzTraP2 interpolated the bands from 257 k-points that symmetry leaves distinct, and misses further points near the edges by about 1 meV.", "Each mass is that of one parabolic band with as many holes and the same conductivity or Seebeck coefficient.", "While one sign of carrier conducts, the coefficient depends on how the relaxation time changes with energy, and not on its length. The second set of values has scattering in proportion to the density of states, which in doped crystals missed measurements by more, nearly always falling short, and sometimes had the wrong sign.", "The highest power factor is sought among the dopings of 10¹⁷ to 10²¹ per cm³ that give the coefficient the carriers' own sign, and leave the Fermi level within 0.5 eV of the gap.", "Doping only moves the Fermi level in the static crystal's bands, which is crude at 10²¹ per cm³. Phonon drag and polarons are left out, and whether the crystal can be so doped or so heated isn't calculated.", "The remaining notes are on the crystal's structure and ground state.", "Tm is calculated as trivalent, with its 4f electrons held in the core, so their moment and levels are left out. Its PAW file is pslibrary's, regenerated with an added f projector that was set by agreement with VASP.", "Tm's empty 4f level may really lie below the conduction band, and narrow the gap.", "The gap in r²SCAN is typically 20 to 30% too narrow, by our tests.", "With spin–orbit coupling a gap in r²SCAN is usually too narrow, so it needn't be nearer the real one than the gap without.", "The ground state's values with spin–orbit coupling are our DFT code's without it, plus the changes that VASP finds in r²SCAN, since our DFT code can't add it with our PAW files that hold 4f electrons in the core."], "caution": "Some of these results are doubtful; see the notes after them.", "values": {"net_doping_per_cm3": [1e+18, 1e+19, 1e+20, 1e+21], "seebeck_coefficient_microvolt_per_K": {"300 K": [611, 412, 215, 52], "600 K": [679, 480, 283, 104], "900 K": [724, 526, 329, 144]}, "seebeck_coefficient_with_scattering_by_density_of_states_microvolt_per_K": {"300 K": [594, 395, 198, 25], "600 K": [650, 451, 253, 64], "900 K": [671, 490, 292, 104]}, "seebeck_coefficient_by_axis_microvolt_per_K": {"a": {"300 K": [611, 412, 215, 51], "600 K": [677, 479, 281, 101], "900 K": [720, 522, 325, 138]}, "c": {"300 K": [699, 504, 325, 198], "600 K": [908, 710, 510, 283], "900 K": [907, 717, 516, 291]}}, "conductivity_over_relaxation_time_1e18_per_ohm_m_s": {"300 K": [0.037, 0.37, 3.7, 29], "600 K": [0.032, 0.32, 3.2, 26], "900 K": [0.028, 0.28, 2.7, 24]}, "conductivity_over_relaxation_time_by_axis_1e18_per_ohm_m_s": {"a": {"300 K": [0.056, 0.56, 5.5, 43], "600 K": [0.048, 0.48, 4.7, 39], "900 K": [0.041, 0.41, 4.0, 34]}, "c": {"300 K": [0.00018, 0.0018, 0.019, 0.67], "600 K": [0.00067, 0.0068, 0.073, 1.6], "900 K": [0.0016, 0.016, 0.17, 2.5]}}, "fermi_level_below_the_valence_band_top_eV": {"300 K": [-0.13, -0.07, 0.0, 0.13], "600 K": [-0.3, -0.18, -0.06, 0.11], "900 K": [-0.5, -0.32, -0.14, 0.08]}, "conductivity_mass_in_electron_masses": {"300 K": [0.76, 0.76, 0.77, 0.97], "600 K": [0.87, 0.87, 0.89, 1.1], "900 K": [1.0, 1.0, 1.0, 1.2]}, "seebeck_mass_in_electron_masses": {"300 K": [2.5, 2.5, 2.4, 1.8], "600 K": [2.1, 2.1, 2.1, 1.9], "900 K": [2.0, 2.0, 2.0, 1.9]}, "highest_power_factor_over_relaxation_time_1e10_W_per_m_K2_s": {"300 K": 18, "600 K": 34, "900 K": 50}, "doping_at_that_power_factor_per_cm3": {"300 K": 2e+20, "600 K": 4e+20, "900 K": 7e+20}, "seebeck_coefficient_at_that_power_factor_microvolt_per_K": {"300 K": 170, "600 K": 169, "900 K": 169}}, "structure": {"cell": {"a": 3.879, "c": 9.663}, "sites": [["Tm", "1a", 0, 0, 0], ["Bi", "2h", 0.5, 0.5, 0.2527], ["O", "4i", 0, 0.5, 0.1383], ["I", "1b", 0, 0, 0.5]], "relaxed_in": "r²SCAN", "starting_structure": "a measured one from the Crystallography Open Database"}, "ground_state": {"method": "r²SCAN", "program": "our DFT code", "energy_above_hull_meV_per_atom": 0, "magnetic_order_without_4f_moments": "none"}, "notes_on_the_results": {"notes": ["The bands have a gap of 1.43 eV, against a gap of 1.79 eV without spin–orbit coupling. The 4f electrons of Tm are held in the core. That leaves out their moments, which would scatter the carriers, and their levels, which may lie in the gap and trap them.", "Within 0.3 eV of their top, the valence bands have maxima at R (2 valleys) and at Γ (one valley, 0.24 eV lower). Valleys with a barrier of under 15 meV between them count as one.", "At 900 K and light doping, the undoped crystal's own electrons and holes shrink the second set's values, which then hang on the gap.", "The undoped values hang on the gap, and the coefficient above all on the assumption that electrons and holes have the same relaxation time. At 900 K they hold only for a perfect crystal, since a real one's defects can outnumber so few carriers. At 900 K the coefficient can be tens of μV/K off, since the sums count no state over 18 kT from the Fermi level. At 300 and 600 K the gap is too wide for the sums to give them.", "The values without an axis are for grains of all orientations side by side. It can conduct under 5% as well along c as it does at best, so the coefficient there is of little use, and a few carriers of the other sign can set it.", "The remaining notes are on the crystal's structure and ground state.", "The ground state's band edges weren't searched for again with spin–orbit coupling, so its gap with that may be too wide."]}, "run_times": {"this_property": ["VASP, r²SCAN single point, 2 runs (8 atoms): 37 s (32 k-points, light settings) and 1.8 min (128 k-points) on 4 vCPUs.", "VASP, r²SCAN single point with band energies (8 atoms, 72 k-points, bands at 77 k-points): 3.3 min on 4 vCPUs (AMD EPYC).", "VASP, r²SCAN+SOC single point with band energies, 3 runs (8 atoms, 72 k-points): from 7.9 min (bands at 40 k-points) to 16 min (bands at 146 k-points) on 16 vCPUs (AMD EPYC), summing to 37 min.", "BoltzTraP2, band interpolation and Boltzmann transport (8 atoms, 5 bands, 257 irreducible k-points): 5 s on 4 vCPUs (Intel Xeon).", "BoltzTraP2, band interpolation and search for valleys (8 atoms, 5 bands, 257 irreducible k-points): 2 s on 4 vCPUs (Intel Xeon).", "Together these used 10 vCPU-hours."]}}